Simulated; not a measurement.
{"formula": "KBi3O4I2", "space_group": "Amm2", "property": "refractive index and optical absorption", "method": {"name": "r²SCAN by independent particles, moved to HSE06's gap, without excitons, local fields, phonons or spin–orbit coupling", "program": "dft", "known_error": "In our tests on 54 crystals with direct gaps over 1.2 eV, it missed the refractive index measured below the gap by 3% on average, while Abbe numbers were about a quarter too high, and absorption near the edge was often only half the measured."}, "notes": ["If p, d or f levels of Bi and I form a band edge, spin–orbit coupling mixes them, which can shrink the spread between polarisations.", "The onsets share the error of HSE06's gap. In our tests on 56 compounds of Tl, Pb or Bi, HSE06 without spin–orbit coupling missed the measured gap by 0.5 eV on average, and was usually too wide.", "Coordinates of k are in the reciprocal axes of the conventional cell.", "The remaining notes are on the crystal's structure and ground state.", "With spin–orbit coupling a gap in r²SCAN is usually too narrow, so it needn't be nearer the real one than the gap without."], "caution": "Some of these results are doubtful; see the notes after them.", "structure": {"cell": {"a": 5.727, "b": 5.721, "c": 13.949}, "sites": [["K", "2a", 0, 0, 0], ["Bi", "2a", 0, 0, 0.3078], ["Bi", "2b", 0.5, 0, 0.4611], ["Bi", "2b", 0.5, 0, 0.8076], ["O", "8f", 0.2631, 0.2363, 0.382], ["I", "2a", 0, 0, 0.6543], ["I", "2b", 0.5, 0, 0.1405]], "relaxed_in": "r²SCAN", "starting_structure": "a calculated one, made by putting other elements into a structure from the Materials Project or the Crystallography Open Database and relaxing it with the learned potential PET-OMat"}, "values": {"refractive_index_at_long_wavelengths": 2.34, "electronic_permittivity": 5.47, "refractive_index_at_589_nm": 2.48, "refractive_index_at_589_nm_by_polarisation": {"along a": 2.53, "along b": 2.55, "along c": 2.35}, "birefringence_at_long_wavelengths": 0.159, "birefringence_at_589_nm": 0.202, "abbe_number": 12, "onset_of_direct_absorption_at_1_per_μm_eV": 3.08, "onset_above_band_gap_eV": 0.42, "onset_of_direct_absorption_at_10_per_μm_eV": 3.7, "direct_absorption_at_589_nm_per_μm": 0, "efficiency_of_an_ideal_solar_cell_0.5_μm_thick_by_direct_absorption_percent": 3.1}, "ground_state": {"method": "r²SCAN", "program": "dft", "energy_above_hull_meV_per_atom": 17, "magnetic_order": "none"}, "notes_on_the_results": {"notes": ["Every transition is moved up by 0.47 eV, which makes the least direct gap 3.07 eV, as in HSE06. The band gap in HSE06 is 2.66 eV, and without phonons nothing is absorbed between the two.", "The transition across r²SCAN's least direct gap, at the zone-boundary point k = (0, 0, 1), is allowed: its Kane energy 2|p|²/m is 3.55 eV, as a mean over polarisations (5.5 along a, 5.2 along b and 0.00 along c). That is summed over the 2 transitions within about 0.03 eV of the lowest.", "Some polarisation reaches 1 per μm at 3.07 eV, and at 3.36 eV all of them do, a spread of 0.29 eV. By axis, it is first reached at 3.07 eV along a, 3.07 eV along b and 3.36 eV along c.", "Up to 10 eV, the mean ε₂, smoothed by 0.1 eV, has a peak of 8.6 at 5.4 eV.", "The mean indices, the absorption, its onsets and the efficiency are from n and k averaged over the three principal polarisations, whose permittivities are the eigenvalues of the complex tensor. The electronic permittivity is the mean of those eigenvalues in the static limit, and so needn't be the mean index squared.", "Sunlight (AM1.5G) offers 4.4 mA/cm² above the band gap of 2.66 eV, of which a film 500 nm thick on a mirror, with no reflection at its front, absorbs 1.5 by direct transitions. With only the radiative loss of a perfect absorber with that gap, a film's efficiency would be 3.1%. With so indirect a gap a real film also absorbs with a phonon's help, as silicon does, and could be far more efficient.", "Spin–orbit coupling, which is left out, narrows the least direct gap by 0.82 eV, and may move the onsets by as much. The Abbe number would be lower, with the edge so near to blue light. A solar cell's efficiency could be far from this one.", "The remaining notes are on the crystal's structure and ground state.", "Another structure of this formula, one built by analogy with a form of LiBi₃O₄I₂, in space group Cmcm, lies 6 meV per atom below the crystal.", "Without spin–orbit coupling, a wide gap in r²SCAN of an oxide of Bi is typically within about 10% of the measured edge of absorption."]}, "run_times": {"this_property": ["HSE06 single point with band energies (10 atoms, 36 k-points, bands at 4 k-points): 14 s on 16 vCPUs (Intel Xeon).", "r²SCAN single point with independent-particle optics (10 atoms, 72 k-points, 99 bands, k·p interpolation between the k-points): 2.0 min on 4 vCPUs (Intel Xeon).", "r²SCAN single point with independent-particle optics (10 atoms, 72 k-points, 1 k-point for the optics, 20 empty bands): 40 s on 4 vCPUs (Intel Xeon).", "Together these used 14 vCPU-minutes."]}}